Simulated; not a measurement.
{"formula": "KCl", "space_group": "Fm-3m", "property": "relaxed structure and formation energy", "method": {"name": "r²SCAN+rVV10", "program": "dft", "known_error": "On compounds with a large volume per atom in our tests, it missed measured formation enthalpies by 0.06 eV per atom and volumes by 1.7% on average. Its competing phases and elements may have used one too. Put on one zero, their energies agreed within 0.13 meV per atom in nine of ten, but about one magnetic run in fifty ended in another state."}, "notes": ["A learned potential took the relaxation's first steps, and DFT finished it. No distortion of lower symmetry was looked for, except any that an order of spins or orbitals brings, so the crystal may be unstable against one.", "The hull is built from a list of measured and predicted phases of these elements, in the same method. Most of those were relaxed by a learned potential and then loosely by DFT, which in a few left the potential's cell as it was.", "The formation energy is relative to bcc K and Cl₂ molecules.", "The gap of a halide in r²SCAN+rVV10 is typically 25 to 35% too narrow, by our tests."], "caution": "Some of these results are doubtful; see the notes after them.", "structure": {"cell": {"a": 6.235}, "sites": [["K", "4a", 0, 0, 0], ["Cl", "4b", 0.5, 0.5, 0.5]], "relaxed_in": "r²SCAN+rVV10", "before_relaxation": {"source": "a measured one from the Crystallography Open Database", "space_group": "Fm-3m", "cell": {"a": 6.288}, "sites": [["K", "4a", 0, 0, 0], ["Cl", "4b", 0.5, 0.5, 0.5]]}}, "values": {"formation_energy_eV_per_atom": -2.288, "energy_above_hull_meV_per_atom": 0, "cohesive_energy_eV_per_atom": 3.41, "band_gap_eV": 5.82, "gap_is_direct": true, "least_direct_gap_eV": 5.82, "density_g_per_cm3": 2.04, "volume_Å3_per_atom": 30.3, "magnetic_order": "none", "dimensions_of_bonding": 3, "is_polar": false, "nearest_neighbours_Å": {"K–Cl": 3.12}, "neighbours": {"K": "6 Cl at 3.12 Å [KCl₆ octahedron]", "Cl": "6 K at 3.12 Å"}, "lowest_mixture_of_other_formulas": [{"formula": "K6Cl5", "space_group": "C2/m", "share_of_atoms": 0.786, "formation_energy_eV_per_atom": -2.04, "structure_is_from": "Alexandria"}, {"formula": "KCl2", "space_group": "C2/m", "share_of_atoms": 0.214, "formation_energy_eV_per_atom": -1.594, "structure_is_from": "OQMD"}], "energy_above_that_mixture_meV_per_atom": -344}, "measured": ["Measured at 298 K: a = 6.288 Å (Walker et al., American Mineralogist 89, 204, 2004; COD 9003112). The relaxed volume is 2.5% smaller.", "The measured enthalpy of formation is −2.263 eV per atom, at 298 K, taken here to be of the form with space group Fm-3m (quoted by HyperPhysics).", "The measured band gap is 8.7 eV, at an unstated temperature, taken here to be of the form with space group Fm-3m (quoted by Aguado et al., arXiv:cond-mat/9809176, 1998).", "The measured optical gap is 7.8 eV, at an unstated temperature, from the lowest absorption peak, taken here to be of the form with space group Fm-3m (quoted by Onishi and Fu, arXiv:2406.06783, 2024).", "The measured bulk modulus is 18.2 GPa (quoted by Toher et al., arXiv:1611.05714, 2016).", "The measured isotropic shear modulus is 9.51 GPa (quoted by Toher et al., arXiv:1611.05714, 2016).", "The measured isotropic Poisson's ratio is 0.277 (quoted by Toher et al., arXiv:1611.05714, 2016).", "The measured hardness is 0.0706 GPa, on a single crystal (Combes et al., Journal of the Optical Society of America, 1951).", "The measured longitudinal speed of sound is 3.93 km/s, from the elastic moduli and density (assessed by Schmitt, Treatise on Geophysics, 2015).", "The measured transverse speed of sound is 2.17 km/s, from the shear modulus and density (assessed by Schmitt, Treatise on Geophysics, 2015).", "The measured Debye temperature is 234 K, from the elastic constants, on a single crystal (Norwood and Briscoe, Physical Review, 1958).", "The measured melting point is 1044 K (quoted by Sangster and Pelton, Journal of Physical and Chemical Reference Data, 1987).", "The measured heat capacity is 25.85 J/(K·mol of atoms), at 300 K (quoted by Nath et al., arXiv:1603.06924, 2016).", "The measured standard entropy is 41.3 J/(K·mol of atoms), at 298 K (quoted by the CRC Handbook of Chemistry and Physics, 2000).", "The measured linear thermal expansion is 37.1 × 10⁻⁶/K, at room temperature (quoted by Li, Journal of Physical and Chemical Reference Data, 1976).", "The measured Grüneisen parameter is 1.44, at about 298 K (quoted by Hofmeister, Materials, 2021).", "The measured thermal conductivity of the lattice is 7.1 W/(m K), at 300 K (quoted by Toher et al., arXiv:1407.7789, 2014).", "The measured highest infrared-active phonon that isn't an LO mode is 142 cm⁻¹, by far-infrared transmission, on a film (Fuller, thesis, 1965).", "The measured static permittivity is 4.49, at 4.2 K (quoted by Li, Journal of Physical and Chemical Reference Data, 1976).", "The measured electronic permittivity is 2.19 (quoted by Onishi and Fu, arXiv:2406.06783, 2024).", "The measured refractive index is 1.476, for light of 1,768 nm, at 293 K (quoted by Durvasula and Murarka, GACIAC HB-84-01, 1984).", "The measured electron mobility is 9 cm²/(V s), at 300 K, by the photo-Hall effect, on a γ-irradiated sample (Eisele and Kevan, Review of Scientific Instruments, 1972).", "The measured ionisation energy is 8.6 ± 0.2 eV, by slow-electron absorption, on a crystal (Fredericks and Cook, Physical Review, 1961).", "The measured first step of the 4f–5d absorption, at the band's low-energy edge, of dilute Eu²⁺ in this crystal is 3.1 eV, from compiled spectroscopic data (assessed by Dorenbos, Journal of Materials Chemistry C, 2023).", "The measured Stokes shift of dilute Eu²⁺ in this crystal is 0.17 eV, from compiled spectroscopic data (assessed by Dorenbos, Journal of Materials Chemistry C, 2023).", "The measured 5d–4f emission of dilute Eu²⁺ in this crystal is 2.93 eV, as the absorption less the Stokes shift, from compiled spectroscopic data (assessed by Dorenbos, Journal of Materials Chemistry C, 2023).", "The measured elastic constants are C₁₁ = 40.3 GPa, C₁₂ = 6.6 GPa and C₄₄ = 6.29 GPa, at room temperature, on a single crystal (quoted by Yousefpour and Bhattacharya, arXiv:2612.09144, 2026).", "A measured enthalpy of formation is usually for about 298 K, and from the elements in their standard states. It includes zero-point motion and the heat that the compound and its elements take up from 0 K, which a calculated formation energy leaves out.", "A measured gap includes the effects of vibrations and of spin–orbit coupling, which usually narrow it, and an optical one is lower again by the exciton's binding. Where the gap is indirect, a value that isn't said to be direct or indirect may be the lowest direct gap.", "Measured: band gap 8.4 eV (rocksalt).", "Measured: band gap 8.5 eV (NaCl structure, approximate value).", "Measured: band gap 8.7 eV.", "Measured: band gap 8.5 eV (NaCl type).", "Measured: cohesive energy 3.45 eV per atom (from formation heats).", "Measured: cohesive energy 3.23 eV per atom (fcc).", "Measured: cohesive energy 155 kcal/mol.", "Measured: density 1.98 g/cm³ (sylvine).", "Measured: density 2 g/cm³ (sylvite, specific gravity).", "Measured: formation enthalpy -436 kJ/mol (standard enthalpy).", "Measured: formation enthalpy -436.75 kJ/mol (298.15 K).", "Measured: formation enthalpy -436.5 kJ/mol (298 K).", "Measured: optical gap 7.8 eV (lowest absorption peak).", "Measured: volume 31.08 Å³/atom (298 K, diffraction).", "Measured: volume 31.15 Å³/atom (diffraction)."], "notes_on_the_results": {"notes": ["Learned potentials relaxed some other structures of this formula and put them higher, and DFT didn't calculate them, so one may still be lower. The nearest are in space groups P6_3/mmc and Pm-3m, and are estimated to lie about 30 and 40 meV per atom higher.", "The relaxed crystal is itself among the listed phases, one from the Materials Project, and the Materials Project or the COD lists a sample in its space group.", "No moments survive from a start with parallel spins.", "The band gap is direct, at Γ."]}, "run_times": {"relaxation_and_ground_state": ["r²SCAN+rVV10 single point, 2 runs (2 atoms): 3 s (9×9×9 k-mesh) and 4 s (5×5×5 k-mesh, spin-polarised) on 4 vCPUs (AMD EPYC).", "r²SCAN+rVV10 relaxation (2 atoms, 5×5×5 k-mesh, 4 steps): 5 s on 4 vCPUs (AMD EPYC).", "r²SCAN+rVV10 single point with band energies, 2 runs (2 atoms, 5×5×5 k-mesh): 5 s (bands at 45 k-points) and 5 s (bands at 2 k-points) on 4 vCPUs (AMD EPYC).", "Together these used 88 vCPU-seconds."]}}